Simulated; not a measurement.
{"property": "adsorption energy", "adsorbate": "H2Se", "adsorbate_name": "hydrogen selenide", "adsorbate_formula": "H2Se", "surface": "bare Ir(111)", "series": ["Adsorption of the hydrides of Ge, As, Se and Br on bare Ir(111), changing the element", "Adsorption of the hydrides of group 16 on bare Ir(111), changing the element", "Adsorption of H2Se on the close-packed faces of bare metals, changing the metal"], "definition": "The energy of the slab with one adsorbate, less those of the relaxed clean slab and the free adsorbate, so that a negative one means binding. It has no zero-point, thermal or spin–orbit term.", "method": "Plane-wave PAW DFT, with a dipole correction and Gaussian smearing of 0.2 eV, extrapolated to none. r²SCAN+rVV10 relaxed the slabs at a cutoff of 570 eV with a shifted 2×2 mesh, and their energies are single points with a shifted 3×3 mesh. rev-vdW-DF2, vdW-DF2 and RPBE each relaxed the lowest structure and its references again, with no search of its own (so a looser form may be lower in it) and with the slab scaled to its own lattice, at 510 eV (570 for vdW-DF2). The free adsorbate is in a box, at Γ with 0.01 eV of smearing. The DFT code's cutoffs are the middle of a smooth edge, and its single points have its search for lower electronic states. The slab's runs have no spin.", "slab": "The slab was cut from the bulk crystal, with 4 atomic layers. The lowest 2 are held at the bulk's places. Its cell has 64 Ir, and one adsorbate on one side, which is 0.98 per nm².", "search": "The learned potential PET-MAD with D3 and another learned potential proposed poses from 208 starts and 24 further moves. DFT took a few steps in 11 trials, and went on to relax 6. The search was for the whole molecule, and didn't look for its reactions, whose products may lie much lower. Starts were put in contact, so a barrier may lie between the gas and a structure here.", "known_errors": "Against 16 measured energies of NH₃ and small organic molecules on Cu, Ag, Au and Pt, r²SCAN+rVV10 failed our check. It missed them by 0.22 eV on average (31% of their mean), always binding too strongly, and changes between like cases by 0.22 eV (42%). The other methods' errors in the energies were 11% in rev-vdW-DF2, 34% in vdW-DF2 and 55% in RPBE (4 cases). None of those adsorbates had Se. Against the RPA on its own structures, on Cu, Ru, Mo and TiN, r²SCAN+rVV10 bound molecules more strongly by 0.42 eV on average (44%, in 38 cases), and atoms and radicals by 0.45 eV (12%, in 17). rev-vdW-DF2 did so by 21% and 13%. In 70 random cases, two searches that were at least as thorough as this one differed by over 0.05 eV in five (by up to 1.2 eV, or about 50%), and in a sixth only one of them found a minimum with the molecule whole. So a lower structure is missed in a few per cent or more. In 25 cases, 1.3 to 2 times the area moved the energy by 0.02 eV on average (1%), and 0.19 at most. On ten metallic faces two more held layers moved CO's and O's energies by 0.06 eV on average (2%), and by 0.13 at most. ", "adsorption_energy_eV": {"r²SCAN+rVV10": -1.27}, "lower_product_from_another_start": {"about": "So in r²SCAN+rVV10 the whole adsorbate is at best metastable. The barrier to this wasn't calculated and may be high, and other products may lie lower.", "binding": "It is split into Se (bonded to the surface's Ir) and 2 × H (bonded to the surface's Ir). Within the adsorbate 2 Se–H bonds opened.", "energy_from_the_same_zero_eV": {"r²SCAN+rVV10": -3.68, "rev-vdW-DF2": -3.32}}, "log10_of_the_desorption_rate_per_s": {"about": "Only an estimate, which takes the binding energy for the barrier. Its prefactor of 1e15 per second is assumed, and could be off by two or three powers of ten. Each 0.1 eV of error in the energy is about another, and r²SCAN+rVV10 mostly binds too strongly, so the true rate is probably higher, and may lie outside the range. A reaction may come first.", "150 °C": {"r²SCAN+rVV10": 0, "range_over_the_functionals": [0, 8]}, "300 °C": {"r²SCAN+rVV10": 4, "range_over_the_functionals": [4, 10]}}, "in_r²SCAN+rVV10": {"geometry": {"about": "A bond here is a distance within 0.4 Å of the sum of two covalent radii, or 0.3 Å with H.", "binding": "Its Se is bonded to 1 Ir of the surface.", "bonds_to_the_surface": {"adsorbate Se (which had bonds to 2 H) to surface Ir": {"ang": [2.45], "bond_index_ICOBI": [0.48]}}, "height_of_its_lowest_Se_over_the_outermost_Ir_ang": 2.54, "its_most_changed_bonds_free_and_adsorbed_ang": {"Se–H": [[1.463, 1.483], [1.463, 1.483]]}, "angles_free_and_adsorbed_deg": {"at its bonded Se": [[90.7], [90.2]]}, "largest_move_in_the_slab_but_for_H_ang": {"Ir": 0.1}, "shortest_distance_to_its_periodic_images_ang": 8.74}, "parts_of_the_energy_eV": {"straining_the_slab": 0.08, "straining_the_adsorbate": 0.01, "joining_the_two_in_those_shapes": -1.36}, "rVV10's_term_within_the_whole_eV": -0.28, "bader_charges_e": {"net_on_the_adsorbate's_atoms": 0.29, "at_its_closest_bonds_before_and_after": {"adsorbate Se (which had bonds to 2 H)": [0.15, 0.39], "surface Ir": [-0.07, -0.06]}}, "dipole_of_the_free_adsorbate_debye": 0.66, "work_function_clean_and_covered_eV": [5.63, 4.76], "d_band_centre_of_the_clean_site_from_the_fermi_level_eV": {"Ir": -2.32}, "vibrations": {"about": "Harmonic and unscaled. The slab is fixed but for atoms bonded to the adsorbate (unless 6.5 or more times as heavy as their partner), so some modes are partly the slab's. The zero-point change is with all of it fixed. The adsorbed list has only modes with over 12% of their kinetic energy on the adsorbate. Modes against the surface are rough, and those under 100 cm⁻¹ aren't listed.", "free_per_cm": [2440, 2426, 1061], "adsorbed_per_cm": [2276, 2271, 1016, 591, 564, 195, 101], "change_of_zero_point_energy_on_adsorption_eV": 0.07}, "structure": {"about": "In Å, from the slab's nearest atom, with z along the outward normal.", "cell_ang": [[10.844, 0.0, 0.0], [-5.422, 9.391, 0.0], [0.0, 0.0, 24.0]], "adsorbate": ["Se -0.01 -0.10 2.44", "H -1.10 0.86 2.79", "H 1.00 0.92 2.80"], "nearest_atoms_of_the_slab": ["Ir 0.00 0.00 0.00", "Ir 1.36 2.37 -0.11", "Ir -1.36 2.37 -0.10", "Ir -2.74 -0.01 -0.10", "Ir 2.74 -0.01 -0.10", "Ir -1.37 -2.37 -0.10", "Ir 1.37 -2.37 -0.10", "Ir -4.07 2.35 -0.10", "Ir 4.07 2.35 -0.10", "Ir 0.00 4.69 -0.10"]}}, "as_the_other_functionals_relaxed_it": {"rev-vdW-DF2": {"lattice_longer_by_percent": 0.6, "bond_from_its_Se_to_Ir_ang": 2.47}, "vdW-DF2": {"lattice_longer_by_percent": 4.0, "bond_from_its_Se_to_Ir_ang": 2.58}, "RPBE": {"lattice_longer_by_percent": 1.4, "bond_from_its_Se_to_Ir_ang": 2.5}}, "orbital_levels_from_the_vacuum_eV": {"about": "An empty level within 1.2 eV of the vacuum is left out.", "r²SCAN+rVV10": {"free_adsorbate": {"highest_filled": -6.19}}}, "runs_below": "They are those on the slab with its adsorbate, and any that ran out of memory. The references' had like inputs, and are left out with their warnings. The first steps were stopped after six on purpose, which the DFT code can call a failure.", "run_times": ["relaxations with a learned potential, and not DFT (67 atoms): 14 s on one shared H100.", "search for poses with the learned potential PET-MAD-S 1.6.0 and D3 (67 atoms): 378 s on 16 vCPUs (AMD EPYC).", "r²SCAN+rVV10 first steps from several poses in the DFT code, 4 runs (67 atoms): 183 to 1,050 s each on 8 vCPUs (AMD EPYC, Intel Xeon).", "r²SCAN+rVV10 relaxation, 3 runs (67 atoms): 203 to 317 s each on 8 vCPUs (AMD EPYC, Intel Xeon).", "r²SCAN+rVV10 forces at displaced structures, for vibrations, in the DFT code (67 atoms): 2,354 s on 8 vCPUs (Intel Xeon).", "r²SCAN+rVV10 single point, 3 runs (67 atoms): 333 to 606 s each on 8 vCPUs (AMD EPYC).", "rev-vdW-DF2 relaxation, 2 runs (67 atoms): 88 to 107 s each on 8 vCPUs (AMD EPYC, Intel Xeon).", "rev-vdW-DF2 single point, 2 runs (67 atoms): 93 to 94 s each on 8 vCPUs (AMD EPYC).", "vdW-DF2 relaxation, 2 runs (67 atoms): 106 to 288 s each on 8 vCPUs (AMD EPYC).", "vdW-DF2 single point, 2 runs (67 atoms): 104 to 224 s each on 8 vCPUs (AMD EPYC, Intel Xeon).", "RPBE relaxation, 2 runs (67 atoms): 88 to 181 s each on 8 vCPUs (AMD EPYC, Intel Xeon).", "RPBE single point, 2 runs (67 atoms): 89 to 101 s each on 8 vCPUs (AMD EPYC)."]}